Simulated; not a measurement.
{"formula": "FrMnAs", "space_group": "P4/nmm", "property": "magnetocrystalline anisotropy and orbital moments", "method": {"name": "r²SCAN with spin–orbit coupling, in the projected form, by second variation", "program": "dft", "known_error": "On insulators with first-row d³ or high-spin d⁵ ions in our tests, it missed the measured anisotropy by up to 0.35 meV per magnetic atom. On eight of those in the DFT code, second variation missed by up to 0.13 meV, which was half of that crystal's measured value, and gave the wrong sign for one with a tiny anisotropy. r²SCAN has no unique form for spins that can tilt. On 60 random magnets with small cells, in the DFT code but with older PAW data and coarser k-meshes, the spin–orbit part in its multicollinear form, which we trust less, differed from the projected form's by a median of 21%, and had the other sign for 6. In the projected form, second variation came within 10% of self-consistent runs for 56 of the 58 of those that had both."}, "notes": ["In the calculated order, spins are opposed in all of the Mn–Mn pairs at 3.10 Å and in none at 4.38 Å. The real crystal's pattern can be another.", "With so heavy an element, second variation can be a third off a self-consistent result.", "The anisotropy is for 0 K, and includes the dipolar energy. We haven't tested the orbital moments against measurements.", "The remaining notes are on the crystal's structure and ground state.", "Nearly all the compounds of Fr from which the hull is built are copies of like elements' compounds, so a missing competing phase is likelier than usual.", "Without a U, the gap in r²SCAN+rVV10 of a compound with moments on an open d shell can be several times too narrow.", "r²SCAN+rVV10 can choose the wrong magnetic order, or give one to a crystal that really has none."], "caution": "Some of these results are doubtful; see the notes after them.", "values": {"anisotropy_constant_MJ_per_m3": 0.54, "anisotropy_energy_meV_per_magnetic_atom": 0.3, "easy_axis": "c", "direction_is_clear_of_the_known_error": false, "orbital_moments_μB": {"spins along c": {"Mn": 0.016}, "spins along a": {"Mn": 0.01}}}, "structure": {"origin_choice": 2, "cell": {"a": 4.384, "c": 9.297}, "sites": [["Fr", "2c", 0.25, 0.25, 0.3459], ["Mn", "2a", 0.75, 0.25, 0], ["As", "2c", 0.25, 0.25, 0.8506]], "relaxed_in": "r²SCAN+rVV10", "starting_structure": "a guess, made by putting other elements into another crystal's structure, with its cell estimated from like compounds, by learned potentials and a fit to DFT's volumes"}, "ground_state": {"method": "r²SCAN+rVV10", "program": "dft", "energy_above_hull_meV_per_atom": 0, "magnetic_order": "antiferromagnetic"}, "notes_on_the_results": {"notes": ["Spin–orbit coupling is added to the collinear state by second variation. In r²SCAN the spin moments within atomic spheres are Mn ±4.08 μB. Without spin–orbit coupling, and on a rough k-mesh, the gap is about 0.9 eV.", "The easy axis comes out as c. Spins at right angles to it, along a, cost 0.301 meV per magnetic atom more, so K = 0.54 MJ/m³, to within about 0.01 from the k-points and their smearing. In our tests on insulators semilocal functionals have missed by as much as this K, so which direction is easiest is in some doubt.", "In meV per magnetic atom, the energy along a less that along c is made of +0.237 from spin–orbit coupling in second variation and +0.065 from the dipolar fields between the atoms (without a sample's shape). Half the change in each element's spin–orbit energy is Fr +0.050, Mn +0.128, As +0.058. That splits what two elements cause together equally between them, and would add up to the first part if second order were exact.", "Orbital moments are means over a site's atoms, projected on orthogonalised (Löwdin) atomic orbitals, in second variation, and positive where parallel to the atom's spin.", "The dipolar part is summed over the spin density of the run without spin–orbit coupling. It leaves out each atom's field on itself, taking an atom to be all the points that lie nearest to it. With touching spheres as the atoms, it would be +0.068 meV per magnetic atom, in place of +0.065.", "In its projected form, r²SCAN sees the spin density only along the direction that is being tested, so a tilt of the spins away from that direction has no exchange field.", "The finest k-mesh has 288 points, with a smearing of 0.05 eV. The directions are compared by their free energies at that smearing. The PAW data and the cutoff, of 528 eV, are the defaults of the DFT code."]}, "run_times": {"this_property": ["r²SCAN single point (12 atoms, 36 k-points, spin-polarised): 15 s on 4 vCPUs (Intel Xeon).", "NumPy and SciPy, dipolar sum over the spin density: 8 s on 4 vCPUs (Intel Xeon).", "r²SCAN single point with force-theorem magnetic anisotropy, continued from the converged state, 2 runs (12 atoms, 36 k-points, spin-polarised): 74 s and 2.8 min (288-point k-mesh for the non-self-consistent bands) on 4 vCPUs (Intel Xeon).", "Together these used 18 vCPU-minutes."]}}